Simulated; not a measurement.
{"formula": "H2TeCl6", "space_group": "C2/c", "property": "orbital make-up of the electronic states", "method": {"name": "r²SCAN+rVV10, with Löwdin's projections of the states", "program": "our DFT code", "known_error": "In our tests on 61 crystals, our DFT code and VASP agreed within 0.05 eV on a centre and 1 point on a share nine times in ten, but another choice of orbitals often changes a share by 10 to 60% of itself, and typically moves a centre by 0.1 eV, or by 0.3 for an early metal's d and 0.7 for a metal's p."}, "notes": ["Our DFT code projects the states on free atoms' orbitals, made orthogonal by Löwdin's method, and our own script averages over energy, so counts and shares are approximate.", "A shell's centre is the mean energy of the middle 80% of its filled states, over all its element's atoms, and its marks are the means around their 10% and 90% points. Its count includes its share of the bonds, so a formally empty shell has one too.", "Energies are from the valence-band top, and states are counted down to −12 eV, or −17 for Te 5s, Te 5p and Cl 3p. A shell may have gaps between its marks, so its centre is a mean and needn't be a level. Weight in a distant band can pull a mark far out, and the centre too.", "The shares of the highest filled and the lowest empty state are means over any states that are degenerate with them. Those within 0.3 eV can differ, since a flatter band nearby can outweigh that state.", "The rest of the states lies in shells that aren't named, such as most elements' outer s, or in no orbital, as between the atoms.", "These states are calculated without spin–orbit coupling, which would split Te 5p.", "The remaining notes are on the crystal's structure and ground state.", "The gap of a halide in r²SCAN+rVV10 is typically 25 to 35% too narrow, by our tests.", "With spin–orbit coupling a gap in r²SCAN+rVV10 is usually too narrow, so it needn't be nearer the real one than the gap without."], "values": {"filled_shells": {"H 1s": {"electrons_per_atom": 0.4, "centre_eV": -5.18, "lower_mark_eV": -5.6, "upper_mark_eV": -4.4}, "Te 5s": {"electrons_per_atom": 1.9, "centre_eV": -10.66, "lower_mark_eV": -16.1, "upper_mark_eV": -0.9}, "Te 5p": {"electrons_per_atom": 2.6, "centre_eV": null, "lower_mark_eV": null, "upper_mark_eV": -3.7}, "Cl 3p": {"electrons_per_atom": 5.3, "centre_eV": -2.04, "lower_mark_eV": -4.9, "upper_mark_eV": -0.8}}, "shares_within_0.3_eV_of_the_valence_band_top_percent": {"Cl 3p": 82, "Te 5s": 15, "Te 5p": 2, "the rest": 1}, "shares_within_0.3_eV_of_the_conduction_band_bottom_percent": {"Te 5p": 54, "Cl 3p": 37, "Te 5s": 1, "the rest": 8}, "shares_of_the_highest_filled_state_percent": {"Cl 3p": 82, "Te 5s": 15, "Te 5p": 2, "the rest": 1}, "shares_of_the_lowest_empty_state_percent": {"Te 5p": 57, "Cl 3p": 34, "H 1s": 1, "the rest": 9}}, "structure": {"cell": {"a": 12.496, "b": 11.356, "c": 6.318, "beta": 101.66}, "sites": [["H", "8f", 0.1257, 0.0197, 0.3056], ["Te", "4e", 0, 0.6082, 0.25], ["Cl", "8f", 0.115, 0.2521, 0.639], ["Cl", "8f", 0.1246, 0.4094, 0.1222], ["Cl", "8f", 0.1305, 0.0844, 0.1391]], "relaxed_in": "r²SCAN+rVV10", "starting_structure": "a calculated one from the Alexandria database"}, "ground_state": {"method": "r²SCAN+rVV10", "program": "our DFT code", "energy_above_hull_meV_per_atom": 21, "magnetic_order": "none"}, "notes_on_the_results": {"notes": ["Part of Te 5p lies far down, among the s bands, which pull its lower mark down to −14.6 eV, and can pull its centre too, which comes out at −5.67 eV, so neither is given as a value."]}, "run_times": {"this_property": ["Our DFT code, r²SCAN+rVV10 single point with density of states (18 atoms, 36 k-points, 441-point k-mesh for the density of states): 41 s on 16 vCPUs (Intel Xeon)."]}}